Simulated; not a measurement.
{"formula": "Li8TiO6", "space_group": "P6_3cm", "property": "Bader charges", "method": {"name": "r²SCAN, with Bader's analysis of the density", "program": "our DFT code", "known_error": "In our tests on over 100 crystals, our DFT code's and VASP's mean charges of an element differed by 0.01 e in the median, and by about 0.3 e at most, in perchlorates, where our DFT code's match a calculation with all the electrons."}, "notes": ["Sites are numbered by element in the order of the structure's list, and are given only where an element's atoms differ by 0.05 e or more.", "A Bader charge is not an oxidation state: in a salt it's usually smaller, and in an alloy it also counts how the atoms share the space.", "Our own script averages the atoms' charges, and gives any maximum of the density on a bond between two like atoms of a non-metal or metalloid to those atoms.", "The remaining notes are on the crystal's structure and ground state.", "In a wide-gap oxide of Ti, V, Nb, Ta, Mo or W, the gap in r²SCAN is typically 0 to 15% below the measured edge of absorption, by our tests."], "structure": {"cell": {"a": 5.523, "c": 10.72}, "sites": [["Li", "4b", "1/3", "2/3", 0], ["Li", "6c", 0.3148, 0, 0.1385], ["Li", "6c", 0.4005, 0, 0.7784], ["Ti", "2a", 0, 0, 0.4099], ["O", "2a", 0, 0, 0.238], ["O", "4b", "1/3", "2/3", 0.1908], ["O", "6c", 0.3142, 0, 0.9571]], "relaxed_in": "r²SCAN", "starting_structure": "a calculated one from the Materials Project"}, "values": {"mean_charges_e": {"Li": 0.88, "Ti": 2.17, "O": -1.53}, "charges_of_unlike_sites_e": {"O1": -1.47, "O2": -1.72, "O3": -1.43}, "mean_basin_volumes_Å3": {"Li": 3.0, "Ti": 8.2, "O": 18.2}}, "ground_state": {"method": "r²SCAN", "program": "our DFT code", "energy_above_hull_meV_per_atom": 9, "magnetic_order": "none"}, "run_times": {"this_property": ["Our DFT code, r²SCAN single point with Bader charges (30 atoms, 196 k-points): 39 s on 4 vCPUs (Intel Xeon)."]}}